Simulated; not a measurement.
{"material": "amorphous SiO₂/largely crystalline HfO₂ with an oxide layer of In", "family": "dipole layers between amorphous silica and largely crystalline hafnia", "design": {"dopant": "In", "codopant": null, "share": 50}, "added_cations_1e14_per_cm2": {"In": 7.26}, "method": "Learned potentials made this structure. NEP89 quenched the two films, and PET-MAD relaxed them, and then, with every mass set to 25 u, melted the middle of the stack at 5000 K, held it at 3200 K for 4.5 ps, cooled it to 1400 K in 9 ps and then to 100 K, and relaxed it. r²SCAN at 500 eV (PAW, Γ point, dipole correction) then relaxed it for up to 12 steps, towards 0.12 eV/Å. Atoms tagged 0 stayed where the potentials put them, and those tagged 2 moved as one body. The undoped stacks' and crystalline oxides' values were calculated beforehand in the DFT code, with the same PAW files. A threshold shift is the vacuum step of a blank, which is the same stack with a layer of HfO₂, less this stack's.", "check_against_measurements": "This method missed its check: for six elements, differences between mean shifts were 0.32 V off, where 0.25 was allowed and predicting no change gives 0.44. That supports a large change's direction, and not its size. The other quantities are unchecked. No measured shift was compared for In.", "limits": "There is no silicon channel, gate metal or fixed charge, and the layer was put at the interface by hand. The potentials have no explicit long-range electrostatics. PET-MAD's energies favour large dipoles more than r²SCAN's do, so it probably exaggerates differences between layers. The slab's free faces can set its gap. The melt's height is fixed by an assumed volume for each oxide, which the added thickness mostly repeats.", "note": "This is one small glass. Its step scatters from glass to glass by 0.6 to 1.2 V, depending on the layer, so only the mean of many is a prediction. A state's shares are as the DFT code divides it among the atoms, and another division would give other shares.", "zero_of_the_shifts": "The blank only adds HfO₂ to HfO₂, which should shift nothing, yet its vacuum step lies 0.26 ± 0.05 V from that of the stack with no layer, for an unknown cause. So the zero of these shifts is unsure by about that much, and those from the blank were mostly more negative than the measured ones. This layer's mean shift is negative from the blank and positive from the stack with no layer, so the calculation doesn't show which way it moves a threshold.", "threshold_shift_of_all_cells_V": {"mean": -0.026, "standard_error": 0.066, "cells": 124, "mean_from_the_stack_with_no_layer": 0.25}, "r2SCAN": {"vacuum_step_hafnia_less_silica_eV": -1.432, "slab_gap_eV": 2.974, "highest_filled_state_shares": {"O": 0.92, "Si": 0.0, "Hf": 0.02, "In": 0.05}, "lowest_empty_state_shares": {"O": 0.57, "Si": 0.01, "Hf": 0.09, "In": 0.33}, "threshold_shift_V": 0.482, "largest_force_left_eV_per_angstrom": 0.109, "dopants": {"In": {"effective_coordination_number": 4.51, "oxygen_bond_angstrom": 2.107, "share_of_its_oxygens_on_Si": 0.2, "share_of_its_oxygens_on_Hf": 0.8}}, "Si_O_Si_bridges": 45, "oxygens_on_one_Si": 6, "O_O_bonds": 0}, "structure_from_the_learned_potentials": {"cell_angstrom": [10.5, 10.5, 29.0], "elements": "O O O O Si O O Si O O O Si O O Si O O Si O O O O O O O O O O Si O Si O Si O O Si O Si O O O O Si O Si O O Si O O Si Si Si O O Si O O O O O Si Si O Si Si O Si Si Si O O O O O O O O O O Hf Hf Hf Hf Hf O Hf O O Hf Hf O O O O O O O O Hf O O O Hf Hf O Hf O O Hf Hf O Hf O O Hf O O O O O O Hf O O Hf Hf Hf O O Hf Hf Hf O Hf O O O O O O O O O In In In O O In In O O O O In O O O In O O O In", "tags": "01000010101100001000110010110110011101110110101010101000111111100011011021212121222121112212122222112212122111122221211112211211211122221111122111111111111111111111", "positions_angstrom": [[1.927, 1.31, 7.736], [8.444, 8.714, 12.398], [3.949, 4.829, 5.965], [0.362, 1.265, 5.615], [1.901, 1.433, 6.103], [4.692, 8.739, 5.481], [6.756, 6.78, 11.993], [2.369, 4.428, 6.095], [1.256, 1.61, 12.386], [0.579, 6.617, 7.538], [1.42, 6.436, 11.749], [6.423, 6.909, 10.334], [9.398, 4.539, 7.316], [5.057, 4.369, 8.165], [8.849, 8.543, 6.16], [2.846, 0.21, 5.588], [0.501, 10.468, 14.345], [0.757, 1.27, 8.852], [10.086, 7.746, 5.439], [2.122, 8.178, 5.96], [0.735, 9.471, 12.028], [9.335, 6.209, 11.809], [7.41, 8.107, 5.528], [7.438, 3.297, 8.541], [5.441, 2.985, 10.332], [5.612, 6.641, 6.774], [5.295, 7.847, 9.624], [2.556, 8.359, 10.555], [5.364, 5.053, 6.734], [0.427, 4.069, 11.927], [4.397, 2.884, 11.558], [6.166, 9.104, 7.599], [8.04, 3.655, 7.064], [2.883, 3.329, 11.207], [0.095, 5.231, 9.651], [8.961, 8.43, 9.318], [9.86, 1.13, 8.048], [0.31, 0.359, 12.786], [4.384, 1.32, 11.93], [0.746, 2.482, 9.894], [2.357, 2.89, 5.541], [8.588, 9.865, 10.002], [8.271, 7.112, 12.646], [6.804, 4.389, 6.253], [1.333, 2.863, 11.364], [1.598, 4.3, 7.55], [4.822, 9.33, 12.34], [5.981, 8.136, 6.291], [6.835, 0.335, 11.67], [1.528, 5.65, 5.34], [5.256, 0.042, 11.418], [9.491, 1.085, 6.46], [6.138, 3.962, 9.279], [8.904, 10.156, 6.009], [3.611, 9.394, 7.787], [0.962, 7.053, 6.021], [4.965, 3.692, 12.874], [10.469, 8.119, 9.849], [7.875, 7.402, 9.854], [1.138, 10.442, 9.669], [6.445, 5.341, 10.009], [8.271, 10.13, 11.595], [2.797, 7.308, 11.804], [8.875, 8.168, 7.734], [4.966, 9.235, 8.678], [0.256, 5.11, 8.054], [4.078, 6.37, 11.703], [0.183, 5.536, 11.255], [3.306, 9.262, 6.187], [1.11, 9.078, 10.486], [5.022, 10.397, 9.793], [8.444, 2.309, 6.24], [2.429, 6.676, 23.598], [2.384, 0.419, 19.967], [2.425, 1.427, 23.601], [6.072, 0.009, 20.037], [5.927, 9.116, 23.657], [7.571, 6.495, 17.047], [4.174, 1.466, 21.647], [5.062, 0.504, 14.662], [9.428, 5.305, 22.126], [4.177, 2.72, 23.231], [0.678, 7.968, 23.228], [4.427, 9.054, 14.308], [7.676, 7.969, 23.228], [1.081, 8.748, 18.622], [0.531, 7.103, 19.5], [9.017, 7.86, 19.537], [7.676, 1.469, 21.646], [0.678, 2.718, 23.229], [0.478, 1.167, 19.488], [2.428, 9.117, 23.66], [2.758, 8.145, 13.234], [0.679, 4.19, 21.84], [0.673, 1.468, 21.645], [2.428, 3.868, 23.658], [9.426, 6.673, 23.599], [7.674, 6.719, 21.644], [1.35, 4.255, 17.017], [6.571, 0.252, 16.108], [5.926, 6.676, 23.598], [9.428, 3.864, 23.652], [10.055, 8.413, 15.957], [2.43, 0.055, 22.132], [10.187, 4.175, 18.271], [5.927, 1.427, 23.601], [5.927, 5.305, 22.128], [6.411, 7.9, 19.173], [9.587, 5.337, 20.01], [7.658, 6.27, 19.286], [2.561, 9.635, 17.689], [7.677, 9.442, 21.841], [5.927, 0.056, 22.131], [9.428, 9.113, 23.652], [5.928, 3.867, 23.655], [7.749, 9.413, 19.404], [4.175, 6.717, 21.642], [3.906, 8.896, 18.898], [4.485, 6.281, 17.617], [2.775, 9.104, 15.777], [5.895, 5.576, 20.063], [4.177, 4.19, 21.841], [4.177, 7.967, 23.228], [7.789, 4.327, 18.517], [0.805, 6.32, 14.926], [7.678, 2.72, 23.229], [4.391, 0.962, 19.548], [5.715, 6.923, 16.194], [4.177, 9.44, 21.842], [2.415, 6.266, 19.795], [9.507, 6.444, 15.903], [4.36, 6.985, 19.443], [9.429, 0.055, 22.129], [0.681, 9.441, 21.842], [2.428, 5.305, 22.128], [7.677, 4.192, 21.84], [9.385, 0.02, 20.083], [10.403, 6.227, 17.812], [1.27, 2.929, 19.05], [5.451, 2.56, 19.367], [5.995, 4.916, 15.19], [9.428, 1.423, 23.601], [0.676, 6.716, 21.644], [5.538, 8.978, 16.295], [2.465, 5.288, 15.687], [9.733, 10.419, 16.173], [4.984, 2.666, 14.724], [0.85, 0.691, 17.398], [3.915, 6.477, 15.002], [7.312, 4.074, 16.509], [5.212, 5.844, 13.334], [9.322, 0.685, 12.237], [3.652, 0.957, 17.645], [6.311, 2.277, 16.319], [9.338, 2.396, 19.029], [7.422, 2.677, 19.777], [7.933, 10.293, 17.65], [8.119, 0.338, 15.019], [9.336, 4.343, 16.325], [2.287, 2.45, 17.127], [3.186, 3.264, 15.433], [8.442, 6.669, 14.179], [5.863, 7.676, 14.246], [1.181, 8.372, 14.572]]}, "structure_after_r2SCAN": {"cell_angstrom": [10.5, 10.5, 29.0], "elements": "O O O O Si O O Si O O O Si O O Si O O Si O O O O O O O O O O Si O Si O Si O O Si O Si O O O O Si O Si O O Si O O Si Si Si O O Si O O O O O Si Si O Si Si O Si Si Si O O O O O O O O O O Hf Hf Hf Hf Hf O Hf O O Hf Hf O O O O O O O O Hf O O O Hf Hf O Hf O O Hf Hf O Hf O O Hf O O O O O O Hf O O Hf Hf Hf O O Hf Hf Hf O Hf O O O O O O O O O In In In O O In In O O O O In O O O In O O O In", "tags": "01000010101100001000110010110110011101110110101010101000111111100011011021212121222121112212122222112212122111122221211112211211211122221111122111111111111111111111", "positions_angstrom": [[1.927, 1.31, 7.736], [8.412, 8.664, 12.371], [3.949, 4.829, 5.965], [0.362, 1.265, 5.615], [1.901, 1.433, 6.103], [4.692, 8.739, 5.481], [6.621, 6.821, 11.956], [2.369, 4.428, 6.095], [1.172, 1.599, 12.398], [0.579, 6.617, 7.538], [1.257, 6.424, 11.748], [6.355, 6.884, 10.3], [9.398, 4.539, 7.316], [5.057, 4.369, 8.165], [8.849, 8.543, 6.16], [2.846, 0.21, 5.588], [0.32, 10.447, 14.33], [0.757, 1.27, 8.852], [10.086, 7.746, 5.439], [2.122, 8.178, 5.96], [0.652, 9.485, 12.012], [9.178, 6.12, 11.779], [7.41, 8.107, 5.528], [7.438, 3.297, 8.541], [5.388, 2.948, 10.298], [5.612, 6.641, 6.774], [5.227, 7.824, 9.596], [2.447, 8.306, 10.533], [5.364, 5.053, 6.734], [0.335, 4.035, 11.93], [4.336, 2.858, 11.514], [6.166, 9.104, 7.599], [8.04, 3.655, 7.064], [2.815, 3.313, 11.206], [0.042, 5.208, 9.643], [8.878, 8.431, 9.314], [9.86, 1.13, 8.048], [0.2, 0.36, 12.773], [4.306, 1.3, 11.904], [0.716, 2.474, 9.894], [2.357, 2.89, 5.541], [8.455, 9.852, 9.997], [8.142, 7.072, 12.603], [6.804, 4.389, 6.253], [1.268, 2.848, 11.372], [1.598, 4.3, 7.55], [4.621, 9.288, 12.3], [5.981, 8.136, 6.291], [6.726, 0.242, 11.756], [1.528, 5.65, 5.34], [5.157, -0.005, 11.43], [9.491, 1.085, 6.46], [6.124, 3.937, 9.276], [8.904, 10.156, 6.009], [3.611, 9.394, 7.787], [0.962, 7.053, 6.021], [4.896, 3.654, 12.834], [10.37, 8.126, 9.87], [7.801, 7.368, 9.803], [1.112, 10.429, 9.656], [6.403, 5.306, 10.039], [8.179, 10.092, 11.602], [2.655, 7.254, 11.78], [8.875, 8.168, 7.734], [4.966, 9.235, 8.678], [0.256, 5.11, 8.054], [3.92, 6.3, 11.677], [0.056, 5.49, 11.249], [3.306, 9.262, 6.187], [1.03, 9.072, 10.479], [5.012, 10.385, 9.796], [8.444, 2.309, 6.24], [2.165, 6.676, 23.528], [2.123, 0.392, 19.898], [2.16, 1.427, 23.531], [5.814, -0.01, 19.965], [5.662, 9.116, 23.586], [7.353, 6.481, 17.006], [3.91, 1.466, 21.576], [4.816, 0.435, 14.623], [9.163, 5.305, 22.056], [3.913, 2.719, 23.16], [0.414, 7.968, 23.158], [4.201, 8.991, 14.266], [7.411, 7.969, 23.158], [0.821, 8.721, 18.564], [0.275, 7.076, 19.436], [8.767, 7.829, 19.477], [7.412, 1.469, 21.576], [0.413, 2.718, 23.159], [0.224, 1.135, 19.413], [2.163, 9.116, 23.59], [2.58, 8.084, 13.206], [0.414, 4.19, 21.77], [0.409, 1.467, 21.574], [2.163, 3.868, 23.588], [9.161, 6.673, 23.528], [7.41, 6.718, 21.574], [1.102, 4.192, 16.905], [6.352, 0.169, 16.042], [5.661, 6.675, 23.528], [9.163, 3.864, 23.582], [9.837, 8.361, 15.902], [2.165, 0.055, 22.061], [9.96, 4.137, 18.198], [5.662, 1.426, 23.531], [5.662, 5.305, 22.057], [6.152, 7.873, 19.098], [9.334, 5.309, 19.935], [7.405, 6.242, 19.213], [2.314, 9.585, 17.634], [7.412, 9.442, 21.77], [5.663, 0.055, 22.061], [9.163, 9.113, 23.582], [5.663, 3.867, 23.585], [7.493, 9.378, 19.358], [3.91, 6.716, 21.571], [3.654, 8.857, 18.848], [4.224, 6.239, 17.562], [2.53, 9.025, 15.733], [5.636, 5.552, 19.995], [3.912, 4.189, 21.771], [3.912, 7.967, 23.158], [7.53, 4.303, 18.451], [0.578, 6.274, 14.853], [7.413, 2.719, 23.159], [4.133, 0.939, 19.473], [5.484, 6.87, 16.165], [3.913, 9.44, 21.772], [2.154, 6.216, 19.75], [9.286, 6.397, 15.853], [4.1, 6.942, 19.38], [9.164, 0.054, 22.059], [0.416, 9.441, 21.772], [2.163, 5.304, 22.058], [7.412, 4.191, 21.769], [9.122, 0.009, 20.015], [10.207, 6.181, 17.745], [1.025, 2.889, 18.952], [5.196, 2.526, 19.26], [5.816, 4.888, 15.149], [9.163, 1.422, 23.531], [0.412, 6.716, 21.574], [5.289, 8.923, 16.256], [2.231, 5.207, 15.57], [9.497, 10.363, 16.108], [4.754, 2.571, 14.643], [0.604, 0.638, 17.329], [3.709, 6.389, 14.945], [7.091, 3.989, 16.448], [5.06, 5.792, 13.304], [9.22, 0.682, 12.203], [3.389, 0.911, 17.572], [6.111, 2.198, 16.217], [9.084, 2.364, 18.94], [7.168, 2.641, 19.691], [7.678, 10.243, 17.596], [7.874, 0.163, 14.914], [9.104, 4.302, 16.265], [2.013, 2.373, 16.997], [2.947, 3.184, 15.308], [8.235, 6.615, 14.133], [5.646, 7.627, 14.216], [0.953, 8.322, 14.497]]}, "run_times": ["melt and quench of 2 cells with the learned potential PET-MAD, 64 runs (164 atoms): 2,241 to 4,167 s each on 4 vCPUs (AMD EPYC, Intel Xeon).", "r²SCAN relaxation, 127 runs (164 atoms): 98 to 1,196 s each on 16 vCPUs (AMD EPYC, Intel Xeon).", "HSE06 single point, 4 runs (164 atoms): 420 to 508 s each on 16 vCPUs (AMD EPYC)."]}